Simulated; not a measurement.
{"formula": "Y2TiRuSi2", "space_group": "P-4m2", "property": "Bader charges", "method": {"name": "r²SCAN, with Bader's analysis of the density", "program": "our DFT code", "known_error": "In our tests on over 100 crystals, our DFT code's and VASP's mean charges of an element differed by 0.01 e in the median, and by about 0.3 e at most, in perchlorates, where our DFT code's match a calculation with all the electrons."}, "notes": ["A Bader charge is not an oxidation state: in a salt it's usually smaller, and in an alloy it also counts how the atoms share the space.", "Our own script averages the atoms' charges, and gives any maximum of the density on a bond between two like atoms of a non-metal or metalloid to those atoms.", "Electrons between the atoms, as in an electride, count as an atom's unless the density has a maximum there."], "caution": "The crystal's structure or ground state is in some doubt; see the notes after the results.", "structure": {"cell": {"a": 3.944, "c": 7.465}, "sites": [["Y", "2g", 0, 0.5, 0.3462], ["Ti", "1a", 0, 0, 0], ["Ru", "1b", 0.5, 0.5, 0], ["Si", "2g", 0, 0.5, 0.7782]], "relaxed_in": "r²SCAN", "starting_structure": "a calculated one from the Open Quantum Materials Database"}, "values": {"mean_charges_e": {"Y": 1.48, "Ti": 1.34, "Ru": -1.12, "Si": -1.59}, "mean_basin_volumes_Å3": {"Y": 17.2, "Ti": 10.4, "Ru": 21.2, "Si": 25.1}}, "ground_state": {"method": "r²SCAN", "program": "our DFT code", "energy_above_hull_meV_per_atom": 64, "magnetic_order": "ferrimagnetic", "kind_of_order_is_decided_in_this_method": false}, "notes_on_the_results": {"notes": ["The remaining notes are on the crystal's structure and ground state.", "The magnetic order is undecided, since the lowest states are too close to rank with confidence. DFT often gives a metal weak moments that the real one lacks, so this one's may not be real."]}, "run_times": {"this_property": ["Our DFT code, r²SCAN single point with Bader charges (6 atoms, 810 k-points, spin-polarised): 76 s on 4 vCPUs (AMD EPYC)."]}}